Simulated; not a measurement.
{"formula": "CsH", "space_group": "Fm-3m", "property": "the elastic constants, and the bulk, shear and Young's moduli", "method": {"name": "small strains, starting from the crystal as relaxed in MS2", "program": "VASP 6.6.1", "run_in": "MS2", "as_run": ["VASP strained the relaxed crystal, in MS2."], "in_general": "The cell is strained slightly along each independent direction, its atoms are relaxed, and the elastic constants are read from the stresses, in the ground state's own method and magnetic order. The moduli are Hill's means for a dense polycrystal at 0 K. They say how a perfect crystal gives at first, and nothing of when it yields or breaks. Our DFT code, VASP or ABINIT gives the forces and stresses, and our own scripts fit the constants to them. Outside our DFT code they also relax the atoms, and they correct VASP's stress for its cutoff."}, "notes": ["VASP strained the relaxed crystal, in MS2."], "structure": {"cell": {"a": 6.389}, "sites": [["Cs", "4a", 0, 0, 0], ["H", "4b", 0.5, 0.5, 0.5]], "relaxed_in": "MS2", "starting_structure": "a measured one from the Crystallography Open Database"}, "values": {"bulk_modulus_in_GPa": 9, "shear_modulus_in_GPa": 7, "Young's_modulus_in_GPa": 17}, "notes_on_the_results": {"notes": ["Elastic constants in GPa (atoms relaxed under strains of about 1%): C₁₁ = 23.3, C₁₂ = 2.5, C₄₄ = 5.3.", "A polycrystal, by Hill's mean: bulk modulus 9.4 GPa, shear modulus 6.9 GPa, Young's modulus 16.7 GPa, Poisson's ratio 0.20."]}, "run_times": {"this_calculation": ["The learned potential PET-OMat, finite-difference Hessian to precondition DFT's relaxation, 2 runs (2 atoms): 1 s each on 4 vCPUs (AMD EPYC).", "VASP, MS2 relaxation in a fixed cell for the elastic constants, 2 runs (2 atoms, 7×7×7 k-mesh, 1 step): 50 to 53 s each on 4 vCPUs (AMD EPYC).", "Together these used 7.0 vCPU-minutes."]}}